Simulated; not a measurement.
{"formula": "Cs4Co3F10", "space_group": "P-1", "property": "refractive index and optical absorption", "method": {"name": "r²SCAN+U by independent particles, moved to HSE06's gap, without excitons, local fields, phonons or spin–orbit coupling", "program": "dft", "known_error": "We have no test on magnets, and in our tests on 54 other crystals with direct gaps over 1.2 eV, it missed the refractive index measured below the gap by 3% on average."}, "notes": ["In a magnet one shift for all transitions is crude, and those within an ion's own shell, which colour many such crystals, are missing.", "The onsets share the error of HSE06's gap. In our tests on 44 magnetic insulators of 3d metals, HSE06 missed the measured gap, mostly an edge of absorption, by 0.7 eV on average, and was usually too wide.", "Coordinates of k are in the reciprocal axes of the conventional cell.", "The remaining notes are on the crystal's structure and ground state.", "The crystal's structure is within 0.1 Å of space group Cmce.", "In our tests on five chlorides and bromides, the gap in r²SCAN with a U was up to 1.5 eV too narrow. We have tested no fluoride, whose gap may be several eV too narrow.", "r²SCAN+U can choose the wrong magnetic order, or give one to a crystal that really has none.", "With a U, an order of the d orbitals can distort a crystal far more than it really does."], "structure": {"cell": {"a": 6.204, "b": 7.9, "c": 13.872, "alpha": 90.07, "beta": 90.06, "gamma": 113.01}, "sites": [["Cs", "2i", 0.0432, 0.0869, 0.3614], ["Cs", "2i", 0.2417, 0.4882, 0.1096], ["Cs", "2i", 0.2551, 0.5107, 0.6094], ["Cs", "2i", 0.4567, 0.9122, 0.8602], ["Co", "1a", 0, 0, 0], ["Co", "1f", 0.5, 0, 0.5], ["Co", "2i", 0.1226, 0.2406, 0.8459], ["Co", "2i", 0.3786, 0.7579, 0.3451], ["F", "2i", 0.0221, 0.0492, 0.1456], ["F", "2i", 0.115, 0.8001, 0.0377], ["F", "2i", 0.1334, 0.7702, 0.2507], ["F", "2i", 0.1848, 0.8019, 0.4625], ["F", "2i", 0.2449, 0.4902, 0.3549], ["F", "2i", 0.2525, 0.5092, 0.8542], ["F", "2i", 0.3148, 0.1982, 0.9622], ["F", "2i", 0.3622, 0.2311, 0.7479], ["F", "2i", 0.3838, 0.1988, 0.5373], ["F", "2i", 0.4759, 0.9515, 0.6459]], "relaxed_in": "r²SCAN+U (U = 2.3 eV on Co)", "starting_structure": "a measured one from the Crystallography Open Database"}, "values": {"refractive_index_at_long_wavelengths": 1.53, "electronic_permittivity": 2.35, "refractive_index_at_589_nm": 1.54, "birefringence_at_long_wavelengths": 0.004, "birefringence_at_589_nm": 0.004, "abbe_number": 75, "onset_of_direct_absorption_at_1_per_μm_eV": 5.38, "onset_above_band_gap_eV": 0.62, "onset_of_direct_absorption_at_10_per_μm_eV": 7.52, "direct_absorption_at_589_nm_per_μm": 0, "efficiency_of_an_ideal_solar_cell_0.5_μm_thick_by_direct_absorption_percent": 0.0}, "ground_state": {"method": "r²SCAN+U", "program": "dft", "energy_above_hull_meV_per_atom": 0, "magnetic_order": "ferrimagnetic"}, "notes_on_the_results": {"notes": ["Every transition is moved up by 1.22 eV, which makes the least direct gap 4.84 eV, as in HSE06. The band gap in HSE06 is 4.76 eV, and without a phonon or the flip of a spin nothing is absorbed between the two.", "The transition across r²SCAN+U's least direct gap, at the zone-boundary point k = (0, 0, 0.5), is forbidden or nearly so: its Kane energy 2|p|²/m is under 0.01 eV. No transition at that point up to 3.0 eV higher has a mean Kane energy of 1 eV.", "Direct absorption that is under 1 per μm, but can still matter in a thick piece, begins at the least direct gap of 4.84 eV.", "Some polarisation reaches 1 per μm at 5.05 eV, and each has done so by 6.78 eV. But they don't all reach it at once until 7.26 eV.", "Up to 12 eV, the mean ε₂, smoothed by 0.1 eV, has peaks of 0.45 at 7.6 eV, 1.6 at 10.0 eV and 1.6 at 10.8 eV.", "The remaining notes are on the crystal's structure and ground state.", "The crystal's relaxation began in space group Cmce with 34 atoms in the primitive cell, and didn't keep that symmetry.", "Its opposed Co moments are equal, as in an antiferromagnet, and it counts as ferrimagnetic only because no symmetry relates their sites."]}, "run_times": {"this_property": ["HSE06 single point with band energies (34 atoms, 12 k-points, bands at 7 k-points, spin-polarised): 2.1 min on 32 vCPUs (AMD EPYC).", "r²SCAN+U single point with independent-particle optics (34 atoms, 96 k-points, 24-point k-mesh for the optics, 310 bands, k·p interpolation between the k-points, spin-polarised): 3.4 min on 16 vCPUs (AMD EPYC).", "r²SCAN+U single point with independent-particle optics (34 atoms, 96 k-points, 1 k-point for the optics, 96 empty bands, spin-polarised): 8.3 min on 16 vCPUs (AMD EPYC).", "Together these used 4.2 vCPU-hours."]}}